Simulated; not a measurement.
{"formula": "Na4Mn3CrSe8", "space_group": "R-3m", "property": "orbital make-up of the electronic states", "method": {"name": "r²SCAN, with Löwdin's projections of the states", "program": "our DFT code", "known_error": "In our tests on 61 crystals, our DFT code and VASP agreed within 0.05 eV on a centre and 1 point on a share nine times in ten, but another choice of orbitals often changes a share by 10 to 60% of itself, and typically moves a centre by 0.1 eV, or by 0.3 for an early metal's d and 0.7 for a metal's p."}, "notes": ["Our DFT code projects the states on free atoms' orbitals, made orthogonal by Löwdin's method, and our own script averages over energy, so counts and shares are approximate.", "A shell's centre is the mean energy of the middle 80% of its filled states, over all its element's atoms, and its marks are the means around their 10% and 90% points. Its count includes its share of the bonds, so a formally empty shell has one too.", "Energies are from the Fermi level, and states are counted down to −12 eV, or −17 for Cr 3d and Se 4p. A shell may have gaps between its marks, so its centre is a mean and needn't be a level. Weight in a distant band can pull a mark far out, and the centre too.", "Densities of states are of both spins, and are converged to about 5%, except beside narrow peaks and in dips. Those at the Fermi level are averaged over about 0.1 eV, so beside a steep edge they take in its tail.", "The rest of the states lies in shells that aren't named, such as most elements' outer s, or in no orbital, as between the atoms. Most metals' empty p shells aren't projected on, so their neighbours' counts and shares take in part of that weight.", "These states are calculated without spin–orbit coupling, which would split Se 4p.", "The remaining notes are on the crystal's structure and ground state.", "Without a U, r²SCAN can turn an insulating sulfide or selenide with moments into a metal, as r²SCAN did GaV₄S₈ in our tests, though most such metals had no gap in HSE06 either.", "r²SCAN can give a metal moments that are too large, or that the real one lacks, and can choose the wrong order."], "structure": {"cell": {"a": 7.57, "c": 20.543}, "sites": [["Na", "3a", 0, 0, 0], ["Na", "9e", 0.5, 0, 0], ["Mn", "9d", 0.5, 0, 0.5], ["Cr", "3b", 0, 0, 0.5], ["Se", "6c", 0, 0, 0.2359], ["Se", "18h", 0.1639, 0.8361, 0.5683]], "relaxed_in": "r²SCAN", "starting_structure": "a calculated one from the Alexandria database"}, "values": {"filled_shells": {"Mn 3d": {"electrons_per_atom": 5.3, "centre_eV": -3.45, "lower_mark_eV": -4.6, "upper_mark_eV": -1.7}, "Cr 3d": {"electrons_per_atom": 4.7, "centre_eV": -2.49, "lower_mark_eV": -4.8, "upper_mark_eV": -1.3}, "Se 4p": {"electrons_per_atom": 4.9, "centre_eV": -2.89, "lower_mark_eV": -4.7, "upper_mark_eV": -1.0}}, "states_at_the_fermi_level_per_eV_per_atom": 0.32, "mean_states_per_eV_per_atom_in_ranges_from_the_fermi_level": {"−1.5 to 0 eV": 0.35, "−0.3 to 0 eV": 0.34, "0 to 0.3 eV": 0.34, "0 to 1.5 eV": 0.2}, "shares_at_the_fermi_level_percent": {"Se 4p": 68, "Mn 3d": 25, "Cr 3d": 2, "the rest": 5}, "states_at_the_fermi_level_per_eV_per_atom_of_its_element": {"Mn 3d": 0.43, "Cr 3d": 0.1, "Se 4p": 0.44}}, "ground_state": {"method": "r²SCAN", "program": "our DFT code", "energy_above_hull_meV_per_atom": 2, "magnetic_order": "ferromagnetic"}, "notes_on_the_results": {"notes": ["Within 1.5 eV of the Fermi level the density of states, per eV and atom and averaged over about 0.1 eV, is highest (0.67) at the lower end of that range. Within 1.5 eV of the Fermi level it is lowest (0.039) at +0.80 eV."]}, "run_times": {"this_property": ["Our DFT code, r²SCAN single point with density of states (16 atoms, 6×6×6 k-mesh, 11×11×11 k-mesh for the density of states, spin-polarised): 2.1 min on 16 vCPUs (Intel Xeon)."]}}